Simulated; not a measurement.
{"formula": "C22H10N8PtS8", "space_group": "P-1", "property": "band gap", "method": {"name": "HSE06, without phonons or spin–orbit coupling, but for the values that name the coupling", "program": "dft", "known_error": ""}, "notes": ["The change that spin–orbit coupling makes to the gap is from HSE06 made self-consistent with it.", "Coordinates of k are in the reciprocal axes of the conventional cell."], "structure": {"cell": {"a": 6.576, "b": 9.976, "c": 10.236, "alpha": 87.26, "beta": 78.2, "gamma": 79.47}, "sites": [["Pt", "1a", 0, 0, 0], ["C", "2i", 0.0422, 0.703, 0.1196], ["C", "2i", 0.1079, 0.5848, 0.192], ["C", "2i", 0.147, 0.2789, 0.9236], ["C", "2i", 0.1594, 0.136, 0.5669], ["C", "2i", 0.16, 0.2669, 0.5149], ["C", "2i", 0.2621, 0.3871, 0.9072], ["C", "2i", 0.3234, 0.9367, 0.689], ["C", "2i", 0.3189, 0.3374, 0.5282], ["C", "2i", 0.3209, 0.074, 0.6315], ["C", "2i", 0.4812, 0.1444, 0.6438], ["C", "2i", 0.4791, 0.276, 0.5931], ["N", "2i", 0.1548, 0.4905, 0.2573], ["N", "2i", 0.1812, 0.8618, 0.6748], ["N", "2i", 0.3508, 0.4785, 0.8946], ["N", "2i", 0.4735, 0.8855, 0.7595], ["H", "2i", 0.0342, 0.082, 0.5583], ["H", "2i", 0.0368, 0.3155, 0.4637], ["H", "2i", 0.3164, 0.4396, 0.487], ["H", "2i", 0.3973, 0.6696, 0.3951], ["H", "2i", 0.3946, 0.9044, 0.3059], ["S", "2i", 0.1979, 0.8273, 0.0966], ["S", "2i", 0.2054, 0.7143, 0.7454], ["S", "2i", 0.2559, 0.1286, 0.9913], ["S", "2i", 0.4594, 0.741, 0.8265]], "relaxed_in": "r²SCAN+rVV10", "starting_structure": "a measured one from the Crystallography Open Database"}, "values": {"band_gap_eV": 0.87, "gap_type": "direct", "valence_top_at": "Γ", "conduction_bottom_at": "Γ", "least_direct_gap_eV": 0.87, "band_gap_with_spin_orbit_eV": 0.86, "least_direct_gap_with_spin_orbit_eV": 0.86}, "ground_state": {"method": "r²SCAN+rVV10", "program": "dft", "energy_above_hull_meV_per_atom": 327, "band_gap_eV": 0.53, "band_gap_with_spin_orbit_eV": 0.52, "magnetic_order": "none"}, "notes_on_the_results": {"notes": ["The valence bands are as high at the zone-boundary point k = (0, 0, 0.5), to within 0.01 eV."]}, "run_times": {"this_property": ["HSE06 single point with band energies, 2 runs (49 atoms): 30 s (8 k-points, bands at 1 k-point) and 59 s (18 k-points, bands at 8 k-points) on 32 vCPUs (Intel Xeon).", "HSE06 single point (49 atoms, 18 k-points): 35 s on 32 vCPUs (Intel Xeon).", "HSE06+SOC single point with band energies (49 atoms, 8 k-points, bands at 1 k-point): 2.2 min on 32 vCPUs (Intel Xeon).", "Together these used 2.3 vCPU-hours."]}}